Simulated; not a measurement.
{"material": "amorphous SiO₂/largely crystalline HfO₂ with an oxide layer of 75% Ca and 25% Nb", "family": "dipole layers between amorphous silica and largely crystalline hafnia", "design": {"dopant": "Nb", "codopant": "Ca", "share": 75}, "added_cations_1e14_per_cm2": {"Ca": 5.44, "Nb": 1.81}, "method": "Learned potentials made this structure. NEP89 quenched the two films, and PET-MAD relaxed them, and then, with every mass set to 25 u, melted the middle of the stack at 5000 K, held it at 3200 K for 4.5 ps, cooled it to 1400 K in 9 ps and then to 100 K, and relaxed it. r²SCAN at 500 eV (PAW, Γ point, dipole correction) then relaxed it for up to 12 steps, towards 0.12 eV/Å. Atoms tagged 0 stayed where the potentials put them, and those tagged 2 moved as one body. The undoped stacks' and crystalline oxides' values were calculated beforehand in the DFT code, with the same PAW files. A threshold shift is the vacuum step of a blank, which is the same stack with a layer of HfO₂, less this stack's.", "check_against_measurements": "This method missed its check: for six elements, differences between mean shifts were 0.32 V off, where 0.25 was allowed and predicting no change gives 0.44. That supports a large change's direction, and not its size. The other quantities are unchecked. No measured shift was compared for Ca. No measured shift was compared for Nb.", "limits": "There is no silicon channel, gate metal or fixed charge, and the layer was put at the interface by hand. The potentials have no explicit long-range electrostatics. PET-MAD's energies favour large dipoles more than r²SCAN's do, so it probably exaggerates differences between layers. The slab's free faces can set its gap. The melt's height is fixed by an assumed volume for each oxide, which the added thickness mostly repeats.", "note": "This is one small glass. Its step scatters from glass to glass by 0.6 to 1.2 V, depending on the layer, so only the mean of many is a prediction. A state's shares are as the DFT code divides it among the atoms, and another division would give other shares.", "zero_of_the_shifts": "The blank only adds HfO₂ to HfO₂, which should shift nothing, yet its vacuum step lies 0.26 ± 0.05 V from that of the stack with no layer, for an unknown cause. So the zero of these shifts is unsure by about that much, and those from the blank were mostly more negative than the measured ones.", "threshold_shift_of_all_cells_V": {"mean": -0.777, "standard_error": 0.077, "cells": 128, "mean_from_the_stack_with_no_layer": -0.513}, "r2SCAN": {"vacuum_step_hafnia_less_silica_eV": -0.703, "slab_gap_eV": 3.324, "highest_filled_state_shares": {"O": 0.96, "Si": 0.0, "Hf": 0.04, "Ca": 0.0, "Nb": 0.0}, "lowest_empty_state_shares": {"O": 0.35, "Si": 0.0, "Hf": 0.09, "Ca": 0.01, "Nb": 0.55}, "threshold_shift_V": -0.992, "largest_force_left_eV_per_angstrom": 0.257, "dopants": {"Ca": {"effective_coordination_number": 5.16, "oxygen_bond_angstrom": 2.414, "share_of_its_oxygens_on_Si": 0.57, "share_of_its_oxygens_on_Hf": 0.5}, "Nb": {"effective_coordination_number": 4.99, "oxygen_bond_angstrom": 1.943, "share_of_its_oxygens_on_Si": 0.2, "share_of_its_oxygens_on_Hf": 0.7}}, "Si_O_Si_bridges": 41, "oxygens_on_one_Si": 14, "O_O_bonds": 0}, "structure_from_the_learned_potentials": {"cell_angstrom": [10.5, 10.5, 29.0], "elements": "O O O O O Si Si O O O O O O O Si O O Si O O O Si Si Si Si O O Si O O O Si O Si O O O O O O O Si O O O Si O Si O O Si Si O O Si O Si O O Si Si O O O Si O Si O O Si O Si O O O O Hf Hf O Hf Hf O O O O O O O O Hf O O Hf Hf O Hf O Hf Hf O O O Hf O Hf Hf O Hf O Hf O O O O Hf O Hf Hf O Hf O Hf O Hf O O O O O O O O O O O O O O O Hf Hf Hf O O Ca O O O Ca Ca O O O O Ca Nb Nb O O Ca O Ca O", "tags": "0001000011000001111000010111010011111001001001101011111011010011100111102112122122111112222121222111112112221121221212221112111222121122212121121111111111111111111", "positions_angstrom": [[8.595, 2.858, 5.303], [7.49, 2.323, 7.613], [4.572, 2.184, 7.897], [2.912, 6.829, 12.021], [8.938, 7.068, 8.554], [7.246, 3.088, 6.204], [4.482, 1.883, 6.308], [7.182, 4.684, 6.486], [7.467, 2.788, 11.539], [3.336, 0.469, 9.808], [0.291, 10.341, 7.967], [3.583, 8.041, 5.851], [9.866, 8.601, 6.261], [5.073, 6.066, 6.415], [10.054, 2.414, 5.905], [9.432, 4.402, 12.23], [2.597, 3.909, 12.351], [4.401, 1.647, 9.445], [3.749, 2.719, 10.414], [5.875, 2.416, 5.624], [7.478, 7.368, 6.453], [3.532, 6.531, 6.455], [8.811, 2.454, 8.535], [0.931, 0.494, 13.619], [6.568, 6.095, 6.99], [8.898, 3.691, 9.552], [0.41, 10.306, 12.239], [6.137, 0.382, 16.228], [2.935, 6.519, 7.976], [3.552, 5.088, 9.97], [10.207, 0.818, 5.567], [3.209, 9.513, 6.439], [5.084, 4.555, 12.003], [1.735, 7.167, 10.996], [8.802, 8.609, 12.571], [2.432, 10.403, 13.802], [9.002, 1.135, 9.456], [2.65, 5.409, 5.641], [6.499, 6.269, 8.611], [5.88, 1.327, 10.008], [4.184, 0.282, 6.063], [2.167, 3.931, 6.182], [1.251, 6.006, 9.9], [8.343, 9.506, 8.08], [10.048, 2.59, 7.515], [7.734, 6.699, 9.602], [5.447, 1.543, 12.712], [9.527, 10.202, 8.977], [7.713, 5.544, 10.734], [0.786, 3.398, 5.479], [3.782, 4.062, 11.249], [10.168, 8.987, 11.751], [9.79, 9.241, 10.22], [4.511, 8.806, 10.523], [1.942, 3.389, 13.728], [2.064, 4.099, 7.817], [3.302, 9.351, 9.638], [1.547, 8.338, 15.214], [1.741, 9.798, 5.843], [8.428, 4.05, 11.083], [8.673, 8.107, 7.285], [3.147, 9.31, 8.041], [1.971, 8.582, 10.209], [6.205, 8.258, 12.841], [7.344, 8.878, 11.872], [3.262, 2.797, 5.778], [2.335, 5.307, 8.887], [7.262, 7.999, 10.479], [7.232, 10.471, 11.673], [6.516, 1.466, 11.513], [6.384, 7.57, 16.982], [0.245, 10.005, 6.377], [3.929, 2.782, 23.63], [5.151, 2.925, 20.079], [10.296, 0.068, 14.698], [1.487, 2.782, 23.691], [5.485, 1.06, 19.329], [2.637, 4.531, 23.265], [9.137, 8.031, 21.676], [9.134, 10.124, 16.16], [0.048, 6.28, 22.166], [9.178, 9.786, 23.627], [2.418, 4.894, 19.423], [2.042, 5.927, 16.622], [7.856, 6.702, 14.929], [6.1, 10.294, 17.748], [0.058, 9.903, 20.02], [9.177, 2.785, 23.629], [6.736, 2.783, 23.684], [2.636, 1.031, 23.264], [6.416, 1.033, 21.866], [5.299, 6.493, 19.718], [7.883, 4.532, 23.258], [0.531, 4.408, 19.436], [1.487, 9.779, 23.69], [0.05, 2.783, 22.161], [9.139, 1.039, 21.673], [8.102, 2.973, 17.203], [9.105, 0.871, 19.568], [5.185, 9.651, 20.013], [1.006, 2.1, 13.486], [7.21, 9.894, 15.452], [2.636, 8.03, 23.267], [9.619, 4.593, 17.948], [0.399, 4.379, 16.226], [5.298, 6.283, 22.156], [6.412, 4.533, 21.867], [7.883, 8.032, 23.259], [3.724, 1.118, 18.465], [3.098, 2.354, 16.967], [3.889, 1.033, 21.679], [8.035, 9.522, 19.456], [6.736, 6.284, 23.682], [3.929, 9.785, 23.636], [8.164, 6.274, 16.916], [3.888, 8.037, 21.68], [9.678, 8.078, 19.514], [7.886, 1.033, 23.256], [1.165, 1.032, 21.875], [0.052, 9.78, 22.16], [10.37, 6.209, 20.104], [4.33, 4.666, 19.384], [4.321, 3.778, 17.614], [5.299, 2.783, 22.158], [1.113, 7.851, 18.739], [9.368, 3.28, 15.696], [7.442, 1.933, 19.006], [1.163, 4.534, 21.879], [1.489, 6.28, 23.697], [3.932, 6.283, 23.633], [6.755, 1.89, 16.147], [6.737, 9.784, 23.684], [10.372, 2.592, 20.003], [3.077, 3.114, 14.893], [9.134, 4.539, 21.674], [3.885, 4.537, 21.677], [9.178, 6.282, 23.638], [9.341, 1.03, 17.501], [1.164, 8.027, 21.878], [6.384, 8.206, 18.923], [5.298, 9.784, 22.161], [6.02, 7.517, 14.88], [9.706, 8.538, 17.196], [6.414, 8.034, 21.868], [2.737, 9.313, 19.545], [0.413, 7.532, 11.936], [4.264, 8.601, 14.657], [8.049, 7.017, 18.851], [5.092, 6.723, 11.192], [4.385, 9.97, 12.654], [10.132, 6.293, 16.096], [1.42, 3.272, 17.552], [5.05, 5.905, 14.557], [2.013, 0.677, 16.329], [9.624, 6.087, 13.539], [1.163, 7.503, 16.889], [2.99, 9.739, 15.697], [7.117, 4.648, 16.999], [2.956, 8.69, 17.278], [2.908, 6.495, 14.293], [4.593, 0.531, 15.731], [5.354, 3.581, 14.066], [1.084, 4.682, 14.274]]}, "structure_after_r2SCAN": {"cell_angstrom": [10.5, 10.5, 29.0], "elements": "O O O O O Si Si O O O O O O O Si O O Si O O O Si Si Si Si O O Si O O O Si O Si O O O O O O O Si O O O Si O Si O O Si Si O O Si O Si O O Si Si O O O Si O Si O O Si O Si O O O O Hf Hf O Hf Hf O O O O O O O O Hf O O Hf Hf O Hf O Hf Hf O O O Hf O Hf Hf O Hf O Hf O O O O Hf O Hf Hf O Hf O Hf O Hf O O O O O O O O O O O O O O O Hf Hf Hf O O Ca O O O Ca Ca O O O O Ca Nb Nb O O Ca O Ca O", "tags": "0001000011000001111000010111010011111001001001101011111011010011100111102112122122111112222121222111112112221121221212221112111222121122212121121111111111111111111", "positions_angstrom": [[8.595, 2.858, 5.303], [7.49, 2.323, 7.613], [4.572, 2.184, 7.897], [2.948, 6.754, 12.068], [8.938, 7.068, 8.554], [7.246, 3.088, 6.204], [4.482, 1.883, 6.308], [7.182, 4.684, 6.486], [7.632, 2.859, 11.762], [3.99, 0.178, 9.942], [0.291, 10.341, 7.967], [3.583, 8.041, 5.851], [9.866, 8.601, 6.261], [5.073, 6.066, 6.415], [10.054, 2.414, 5.905], [9.58, 4.597, 12.118], [2.385, 3.84, 12.122], [4.55, 1.64, 9.446], [3.534, 2.511, 10.323], [5.875, 2.416, 5.624], [7.478, 7.368, 6.453], [3.532, 6.531, 6.455], [8.811, 2.454, 8.535], [0.868, 0.529, 13.536], [6.568, 6.095, 6.99], [8.851, 3.69, 9.56], [0.338, 10.466, 12.105], [6.048, 0.563, 15.918], [2.935, 6.519, 7.976], [3.554, 4.958, 9.91], [10.207, 0.818, 5.567], [3.209, 9.513, 6.439], [4.975, 4.248, 11.952], [1.828, 7.206, 11.027], [8.838, 8.702, 12.513], [2.365, 10.4, 13.628], [9.02, 1.138, 9.46], [2.65, 5.409, 5.641], [6.499, 6.269, 8.611], [6.057, 1.794, 10.014], [4.184, 0.282, 6.063], [2.167, 3.931, 6.182], [1.31, 6.081, 9.913], [8.343, 9.506, 8.08], [10.048, 2.59, 7.515], [7.72, 6.705, 9.596], [5.532, 1.494, 12.695], [9.527, 10.202, 8.977], [7.648, 5.548, 10.749], [0.786, 3.398, 5.479], [3.668, 3.878, 11.14], [10.211, 9.061, 11.698], [9.869, 9.192, 10.15], [4.69, 8.283, 10.278], [1.906, 3.424, 13.59], [2.064, 4.099, 7.817], [3.555, 9.129, 9.582], [1.55, 8.283, 15.026], [1.741, 9.798, 5.843], [8.491, 4.116, 11.101], [8.673, 8.107, 7.285], [3.147, 9.31, 8.041], [2.154, 8.646, 10.313], [6.23, 8.424, 12.743], [7.395, 8.973, 11.774], [3.262, 2.797, 5.778], [2.335, 5.307, 8.887], [7.37, 8.03, 10.452], [7.292, 10.551, 11.47], [6.634, 1.583, 11.532], [6.344, 7.633, 16.863], [0.245, 10.005, 6.377], [3.861, 2.753, 23.386], [5.097, 2.896, 19.845], [10.255, -0.025, 14.586], [1.42, 2.752, 23.446], [5.479, 1.054, 19.089], [2.569, 4.502, 23.021], [9.069, 8.001, 21.432], [8.98, 10.033, 15.952], [-0.02, 6.251, 21.922], [9.11, 9.757, 23.382], [2.361, 4.857, 19.182], [2.055, 5.934, 16.503], [7.96, 7.031, 14.811], [6.105, 10.553, 17.444], [0.006, 9.917, 19.778], [9.109, 2.756, 23.385], [6.668, 2.754, 23.439], [2.568, 1.002, 23.02], [6.349, 1.004, 21.621], [5.269, 6.418, 19.544], [7.815, 4.503, 23.013], [0.476, 4.38, 19.241], [1.419, 9.75, 23.445], [-0.018, 2.753, 21.916], [9.072, 1.01, 21.428], [8.059, 3.012, 16.949], [9.044, 0.876, 19.322], [5.156, 9.633, 19.746], [0.933, 2.135, 13.533], [7.052, 9.974, 15.166], [2.568, 8.0, 23.022], [9.559, 4.531, 17.741], [0.353, 4.314, 16.052], [5.23, 6.254, 21.912], [6.344, 4.504, 21.622], [7.816, 8.003, 23.014], [3.663, 1.105, 18.286], [3.113, 2.325, 16.743], [3.821, 1.004, 21.434], [7.967, 9.52, 19.242], [6.668, 6.254, 23.438], [3.862, 9.756, 23.392], [8.169, 6.354, 16.74], [3.82, 8.008, 21.435], [9.637, 8.076, 19.303], [7.818, 1.004, 23.012], [1.097, 1.003, 21.63], [-0.016, 9.751, 21.915], [10.341, 6.198, 19.85], [4.266, 4.622, 19.18], [4.331, 3.752, 17.392], [5.231, 2.753, 21.913], [1.077, 7.921, 18.533], [9.384, 3.185, 15.493], [7.43, 2.018, 18.772], [1.095, 4.504, 21.635], [1.421, 6.251, 23.453], [3.864, 6.254, 23.389], [6.692, 2.052, 15.749], [6.669, 9.754, 23.44], [10.331, 2.545, 19.764], [3.117, 3.186, 14.679], [9.066, 4.51, 21.43], [3.817, 4.508, 21.432], [9.11, 6.253, 23.393], [9.203, 0.966, 17.231], [1.097, 7.998, 21.633], [6.331, 8.097, 18.841], [5.23, 9.755, 21.916], [6.072, 7.707, 14.742], [9.585, 8.475, 17.018], [6.346, 8.005, 21.623], [2.606, 9.581, 19.25], [0.507, 7.65, 11.945], [4.306, 8.746, 14.544], [8.01, 6.959, 18.707], [5.196, 6.485, 11.498], [4.366, 10.003, 12.468], [10.124, 6.256, 15.941], [1.416, 3.234, 17.323], [5.213, 6.071, 14.187], [1.942, 0.688, 16.153], [9.731, 6.269, 13.462], [1.136, 7.483, 16.712], [2.921, 9.76, 15.508], [7.142, 4.718, 16.582], [2.914, 8.716, 17.081], [2.989, 6.401, 14.294], [4.468, 0.72, 15.532], [5.464, 3.486, 14.041], [1.11, 4.739, 14.165]]}, "run_times": ["melt and quench of 2 cells with the learned potential PET-MAD, 64 runs (163 atoms): 3,437 to 7,328 s each on 4 vCPUs (AMD EPYC).", "r²SCAN relaxation, 128 runs (163 atoms): 124 to 927 s each on 16 vCPUs (AMD EPYC, Intel Xeon).", "HSE06 single point, 4 runs (163 atoms): 582 to 1,084 s each on 16 vCPUs (AMD EPYC, Intel Xeon)."]}